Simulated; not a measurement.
{"series": "Loss of Cl from SiClₙ(OH)₄₋ₙ as a radical, in the gas", "what_changes": "the number of Cl ligands, n", "about": "These values are gathered from the members' own records, and the series may have further members that aren't given here. A pair of members is compared in the methods that have both. The methods disagree on it if two put it in opposite orders, each by more than any stated margin, and it's otherwise too close to tell if one is within that margin. Signs are counted likewise. A percentage is null where the mean size is within the margin. Agreement between methods doesn't show that they're right.", "quantities": [{"quantity": "the reaction's enthalpy at 298 K, in kJ/mol", "methods_and_checks": ["Single points, in Gaussian bases, on PBE0-D3(BJ) structures, with shared vibrational and spin–orbit terms. CCSD(T) is in a triple-zeta basis, with MP2's correction to quadruple zeta. A member may never have been made. The check that follows covers only the members that are marked as within it. On 36 measured main-group bond enthalpies (nearly all to H, halogens or alkyls, and none of them to Ga or In), ωB97M-V is off by a mean of 10 kJ/mol (3.1%), and passes the marks that were set beforehand."], "members": [{"member": "SiCl(OH)3", "note": "It's within the check.", "ωB97M-V": 503.0, "PBE0-D3(BJ)": 484.0, "r²SCAN-D4": 483.1, "ωB97M(2)": 495.7, "CCSD(T)": 491.7}, {"member": "SiCl2(OH)2", "note": "It's within the check.", "ωB97M-V": 487.4, "PBE0-D3(BJ)": 468.5, "r²SCAN-D4": 467.1, "ωB97M(2)": 481.4, "CCSD(T)": 476.8}, {"member": "SiCl3(OH)", "note": "It's within the check.", "ωB97M-V": 474.7, "PBE0-D3(BJ)": 456.0, "r²SCAN-D4": 454.3, "ωB97M(2)": 469.8, "CCSD(T)": 464.6}, {"member": "SiCl4", "note": "It's within the check.", "ωB97M-V": 462.3, "PBE0-D3(BJ)": 443.7, "r²SCAN-D4": 441.7, "ωB97M(2)": 458.3, "CCSD(T)": 452.2}], "agreement": {"margin": 4.0, "all methods": {"on_each_member's_sign": {"agree": 4, "disagree": 0}, "on_each_pair's_order": {"agree": 6, "disagree": 0}}, "PBE0-D3(BJ) against ωB97M-V": {"on_each_member's_sign": {"agree": 4, "disagree": 0}, "on_each_pair's_order": {"agree": 6, "disagree": 0}, "mean_difference": -18.8, "mean_absolute_difference_as_percent_of_the_mean_size": 3.9, "mean_absolute_difference_in_changes_between_members_as_percent_of_their_mean_size": 1.0}, "r²SCAN-D4 against ωB97M-V": {"on_each_member's_sign": {"agree": 4, "disagree": 0}, "on_each_pair's_order": {"agree": 6, "disagree": 0}, "mean_difference": -20.3, "mean_absolute_difference_as_percent_of_the_mean_size": 4.2, "mean_absolute_difference_in_changes_between_members_as_percent_of_their_mean_size": 1.6}, "ωB97M(2) against ωB97M-V": {"on_each_member's_sign": {"agree": 4, "disagree": 0}, "on_each_pair's_order": {"agree": 6, "disagree": 0}, "mean_difference": -5.55, "mean_absolute_difference_as_percent_of_the_mean_size": 1.2, "mean_absolute_difference_in_changes_between_members_as_percent_of_their_mean_size": 8.2}, "CCSD(T) against ωB97M-V": {"on_each_member's_sign": {"agree": 4, "disagree": 0}, "on_each_pair's_order": {"agree": 6, "disagree": 0}, "mean_difference": -10.5, "mean_absolute_difference_as_percent_of_the_mean_size": 2.2, "mean_absolute_difference_in_changes_between_members_as_percent_of_their_mean_size": 3.0}}}, {"quantity": "the length of the bond that breaks, in Å", "methods_and_checks": ["Relaxed in PBE0-D3(BJ), in the DFT code. On 33 measured gas-phase bond lengths, PBE0-D3(BJ) is off by a mean of 0.009 Å (0.5%), and passes the marks that were set beforehand."], "members": [{"member": "SiCl(OH)3", "PBE0-D3(BJ)": 2.059}, {"member": "SiCl2(OH)2", "PBE0-D3(BJ)": 2.042}, {"member": "SiCl3(OH)", "PBE0-D3(BJ)": 2.031}, {"member": "SiCl4", "PBE0-D3(BJ)": 2.022}]}]}